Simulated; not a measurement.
{"material": "A free film of antipolar orthorhombic (Pbca) ZrO2 with (001) faces, 6 layers of cations thick, at its crystal's own lattice, bare", "series": ["A free film of ZrO2, about 1.5 nm thick, at its crystal's own lattice, bare. What changes is the phase and its face.", "A free film of ZrO2 with faces that come from the fluorite cube's {100}, 6 layers of cations thick, at its crystal's own lattice, bare. What changes is the phase and its face.", "A free film of a compound in the phase antipolar orthorhombic (Pbca) with (001) faces, 6 layers of cations thick, at its crystal's own lattice, bare. What changes is the compound.", "A free film of antipolar orthorhombic (Pbca) ZrO2 with (001) faces, at its crystal's own lattice, bare. What changes is the thickness.", "A free film of antipolar orthorhombic (Pbca) ZrO2 with (001) faces, 6 layers of cations thick, bare. What changes is the strain.", "A free film of antipolar orthorhombic (Pbca) ZrO2 with (001) faces, 6 layers of cations thick, at its crystal's own lattice, with both faces ended alike. What changes is the ending."], "method": "Plane-wave PAW DFT in VASP 6.6.1, with static nuclei and a 600 eV cutoff, on a neutral periodic film of Zr24O48 with 14 Å of vacuum and a dipole correction. It was cut from the crystal's r²SCAN+rVV10 structure (indexed on a cell of 10.068, 5.263 and 5.085 Å at 90.0°, 90.0° and 90.0°), with a face of 5.263 × 10.068 Å at 90.0°. Energies are on a 2×1 k-mesh that is shifted off Γ. Levels are on a 2×2 one with Γ, which can miss a band's edge, and so are HSE06's energies, as differences from r²SCAN+rVV10's. One-shot HSE06 is HSE06's energy and levels on r²SCAN+rVV10's orbitals, without self-consistency. There is no vibrational energy, substrate or electrode. The learned potential PET-MAD, with an electrostatic term of ours, relaxed 1739 arrangements of a face on 5 cuts of the crystal, with the inside held, and then 86 whole films. It also relaxed 18 starts made from the forms that like films take at another thickness or strain, in a smaller cell or in a like compound. With steps from PET-MAD, r²SCAN+rVV10 relaxed 7 structures, and this is the lowest that keeps the phase. The others ended +0.09, +0.34, +0.58, +0.65, +0.75 and -1.07 eV from it. No larger cell was searched, and no other phase unless this film or a like one fell into it. Every atom was free, with no symmetry. The other functionals' values are single points on that structure and on its crystal's. Quantum ESPRESSO's are from its version 7.5, on PseudoDojo's norm-conserving files at 90 Ry. By our own marks, a film keeps its phase if at most a twentieth of its middle layers' bonds break, as few are new, and as vectors they lie within 0.35 Å of the crystal's on average. A bond that moves by over 1.2 Å counts as broken.", "known_errors": ["r²SCAN+rVV10's bare surface energies, as means over Wulff shapes, against 17 measured on oxides, nearly all by calorimetry on powders: 28% off on average (our mark is 25%), and 7 are too large in size; the changes between them are 79% off (mark 50%), and 37 of 49 go the right way. This missed our marks. The measurements disagree too: monoclinic ZrO2 has 3.45 J/m² by its heat of solution (Radha et al., 2009), and 1.93 by that of adsorbing water (Drazin and Castro, 2015).", "r²SCAN+rVV10's shifts of the outer atoms, against 18 from diffraction on TiO2, Al2O3, MgO and ZnO: 64% off on average (our mark is 40%), and 12 are too large in size; 16 of 18 have the right sign. This missed our marks.", "The crystals' ionisation energies in HSE06, one-shot or self-consistent, against 9 from photoemission on oxides and GaN: 7% off on average (our mark is 10%), and 3 are too large in size; the changes between them are 71% off (mark 50%), and 24 of 27 go the right way. This missed our marks.", "A search with twice the effort, from another seed, found a lower form, by over 0.02 J/m², in 0 of 40 bare films that keep their phase. The largest gain was 0.00 J/m², or 0% of their mean surface energy.", "The records give the forms so found, but a film with no such start may have missed as much.", "In PBEsol, Quantum ESPRESSO's energies for each area differ from VASP's by 1.1% on average, in 82 of our bare films.", "On average over the 319 of our bare ZrO2 films that had both, one-shot HSE06 differs from self-consistent HSE06 by 0.2% in the energy for each area, +0.05 eV (+0.6%) in the ionisation energy and +0.12 eV (+2.4%) in the gap."], "doubts": ["It was cut through a plane of cations, which left at least one face grooved or stepped, with its outer plane only partly filled. Its layers here are equal groups of cations in order of their heights as cut, and one may span two planes.", "Some of these results are doubtful; see the notes after them."], "thickness_at_the_crystal's_density_nm": 1.53, "r²SCAN+rVV10_phase": "Of the 100 bonds that its middle has as cut, it has broken 0, and it has made 0 new. As vectors they lie 0.07 Å from the crystal's. The coordination there is 6.8. So it keeps its phase. It is only metastable, as another film that was found lies 1.07 eV a cell (45 meV per cation) lower in r²SCAN+rVV10, at the same lattice. Of the 84 bonds that that one's middle has as cut, it has broken 18, and it has made 6 new. As vectors they lie 0.63 Å from the crystal's. The coordination there is 6.6. So it has left its phase, as it was cut. Of the compound's crystals that we calculated, each turned and strained to fit, the nearest to its middle is monoclinic (P2₁/c), with the atoms a root-mean-square 0.23 Å off, and the next is non-polar orthorhombic (Pbcn), at 0.29 Å. That is no close fit.", "energies": {"about": "The film's energy over that of its crystal, for the area of its two faces, so it's their mean.", "surface_energy_J_per_m2": {"r²SCAN+rVV10": 1.971, "r²SCAN": 1.707, "PBEsol": 1.565, "LDA": 1.812, "one-shot HSE06": 1.574, "PBEsol in Quantum ESPRESSO": 1.584, "spread_as_percent_of_the_main_value": 21}, "the_compound's_usual_phase": "monoclinic (P2₁/c)", "the_film's_energy_over_that_phase's_crystal_meV_per_cation": {"r²SCAN+rVV10": 564.2, "r²SCAN": 510.3, "PBEsol": 472.4, "LDA": 525.9, "one-shot HSE06": 488.2}, "its_own_crystal's_part_of_that_meV_per_cation": {"r²SCAN+rVV10": 21.0, "r²SCAN": 39.8, "PBEsol": 41.0, "LDA": 26.4, "one-shot HSE06": 54.5}}, "r²SCAN+rVV10_stress": {"about": "The film's stress beyond its crystal's, as the mean of its two faces. It's positive where a face would shrink, and x is along the cell's first axis.", "surface_stress_N_per_m": {"xx": -1.1, "yy": 1.23, "xy": -0.01}}, "levels_eV": {"the_top's_vacuum_over_the_bottom's": {"r²SCAN+rVV10": 0.0, "r²SCAN": 0.0, "PBEsol": 0.0, "LDA": 0.0}, "about_the_edges": "Against the vacuum beside each face. The film's own edges are its last filled and first empty levels, wherever in the film they lie. The crystal's edges are those of the bulk, placed by the mean potential at the middle layers' cations, so they leave out surface states and confinement.", "the_film's_own_edges": {"r²SCAN+rVV10": {"top": {"ionisation_energy": 7.11, "electron_affinity": 3.35}, "bottom": {"ionisation_energy": 7.11, "electron_affinity": 3.35}, "gap": 3.77}, "one-shot HSE06": {"top": {"ionisation_energy": 7.86, "electron_affinity": 2.93}, "bottom": {"ionisation_energy": 7.86, "electron_affinity": 2.93}, "gap": 4.94}}, "the_crystal's_edges": {"r²SCAN+rVV10": {"top": {"ionisation_energy": 7.69, "electron_affinity": 3.33}, "bottom": {"ionisation_energy": 7.69, "electron_affinity": 3.33}, "gap": 4.36}, "one-shot HSE06": {"top": {"ionisation_energy": 8.44, "electron_affinity": 2.87}, "bottom": {"ionisation_energy": 8.44, "electron_affinity": 2.87}, "gap": 5.57}}}, "r²SCAN+rVV10_structure": {"about": "Coordinations are Hoppe's effective ones, with their weighted bond lengths. An anion's charge is Bader's, with its hydrogens'. A face's anions are those down to 1.2 Å under its outer layer of cations.", "space_group_within_0.05_A": "Pca2_1", "its_cut_leaves_two_like_faces": true, "the_crystal": {"coordination": 6.8, "bond_A": 2.151, "bader_charge_e": 2.68, "anions": ["8 O on 3 cations at 2.12 Å, -1.33 e", "8 O on 4 cations at 2.19 Å, -1.35 e"]}, "layers_of_cations_from_the_top": {"coordination": [5.6, 6.7, 6.8, 6.8, 6.7, 5.6], "bond_A": [2.095, 2.146, 2.15, 2.15, 2.146, 2.095], "bader_charge_e": [2.6, 2.66, 2.68, 2.68, 2.66, 2.6]}, "each_face's_anions_and_any_foreign_ones_inside": {"top": ["2 O on 2 cations at 1.98 Å, -1.22 e", "4 O on 3 cations at 2.13 Å, -1.30 e", "2 O on 4 cations at 2.19 Å, -1.34 e"], "bottom": ["2 O on 2 cations at 1.98 Å, -1.22 e", "4 O on 3 cations at 2.13 Å, -1.30 e", "2 O on 4 cations at 2.19 Å, -1.34 e"]}, "cell_A": [[5.263, 0.0, 0.0], [0.0, 10.068, 0.0], [0.0, 0.0, 30.4]], "fractional_positions": {"O": "0.7927 0.7916 0.7704; 0.2927 0.7082 0.7704; 0.7357 0.5017 0.7115; 0.2356 0.9981 0.7115; 0.2156 0.4872 0.7083; 0.7155 0.0125 0.7082; 0.2037 0.7455 0.6889; 0.7037 0.7542 0.6889; 0.6204 0.2916 0.6498; 0.1204 0.2083 0.6497; 0.7720 0.5225 0.6257; 0.2719 0.9774 0.6257; 0.2459 0.4749 0.6244; 0.7459 0.0249 0.6244; 0.8895 0.7938 0.6033; 0.3896 0.7060 0.6032; 0.3862 0.2091 0.5643; 0.8862 0.2908 0.5643; 0.7508 0.5224 0.5422; 0.2508 0.9775 0.5422; 0.2738 0.4768 0.5413; 0.7739 0.0231 0.5413; 0.1360 0.7096 0.5194; 0.6360 0.7903 0.5194; 0.6360 0.2903 0.4806; 0.1360 0.2097 0.4806; 0.7738 0.5231 0.4587; 0.2738 0.9769 0.4587; 0.2508 0.4776 0.4578; 0.7508 0.0224 0.4578; 0.8862 0.7908 0.4357; 0.3862 0.7091 0.4357; 0.3895 0.2061 0.3968; 0.8895 0.2939 0.3967; 0.7458 0.5250 0.3756; 0.2458 0.9750 0.3756; 0.2719 0.4774 0.3743; 0.7719 0.0225 0.3743; 0.1203 0.7084 0.3503; 0.6203 0.7917 0.3502; 0.7036 0.2544 0.3111; 0.2036 0.2457 0.3111; 0.7154 0.5127 0.2918; 0.2154 0.9874 0.2918; 0.2355 0.4983 0.2885; 0.7356 0.0018 0.2885; 0.7925 0.2917 0.2296; 0.2926 0.2084 0.2296", "Zr": "0.9807 0.6533 0.7382; 0.4807 0.8465 0.7382; 0.4729 0.5888 0.6701; 0.9728 0.9109 0.6700; 0.9710 0.3899 0.6669; 0.4709 0.1099 0.6669; 0.5444 0.3836 0.5840; 0.0443 0.1163 0.5840; 0.0462 0.6219 0.5827; 0.5462 0.8780 0.5827; 0.9790 0.3864 0.5007; 0.4790 0.1136 0.5007; 0.4789 0.6136 0.4993; 0.9790 0.8864 0.4993; 0.5461 0.3780 0.4173; 0.0461 0.1220 0.4173; 0.0443 0.6164 0.4160; 0.5443 0.8836 0.4160; 0.4708 0.6100 0.3331; 0.9709 0.8901 0.3331; 0.4728 0.0890 0.3300; 0.9727 0.4111 0.3300; 0.4805 0.3466 0.2618; 0.9805 0.1535 0.2618"}}, "notes_on_the_results": {"doubts": ["Any faces with which it leaves its phase are passed over, so its faces needn't be those that it has at other thicknesses.", "No barrier towards the lower film was calculated, so this one may only rest on a shoulder on the way there."]}, "run_times": ["a search of the faces with the learned potential PET-MAD, 6 runs (72 atoms): 166 to 593 s each on 16 vCPUs (AMD EPYC, Intel Xeon).", "relaxations with the learned potential PET-MAD, 4 runs (72 atoms): 52 to 106 s each on 8 vCPUs (AMD EPYC, Intel Xeon).", "a film's PBEsol single point in Quantum ESPRESSO (72 atoms): 893 s on 16 vCPUs (AMD EPYC).", "a crystal's PBEsol single point in Quantum ESPRESSO (24 atoms): 103 s on 8 vCPUs (AMD EPYC)."]}